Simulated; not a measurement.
{"formula": "Al2BiSb", "space_group": "I-42d", "property": "point defect", "of": {"defect": "Sb on Al's site"}, "method": {"name": "HSE06 supercell at one k-point, with the atoms held where r²SCAN+rVV10 left them after a search in PBEsol, and corrected for its size", "program": "VASP 6.6.1, with our DFT code for the band gap and the permittivities, and pydefect 0.10.1 for the correction"}, "notes": ["Charges from +2 to −4 were calculated, in a supercell of 48 atoms whose images lie 11.7 Å apart. There, at one mean-value k-point, away from Γ, VASP relaxed 30 defect structures with PBEsol, and then, with r²SCAN+rVV10, the best at each charge that the defect held. A relaxation stops, often at its first step in the second functional, once it is predicted to gain under 4 meV more in the first or 8 meV in the second, and that gain is counted. One that runs out of steps may have up to 50 meV left. The size correction (after Kumagai and Oba) uses a static permittivity of 13.4.", "Only the nearest neighbours are listed, so longer bonds may be left out.", "The remaining notes are on the crystal's structure and ground state.", "The ground state's two gaps alone don't show whether spin–orbit coupling has inverted the bands.", "Without spin–orbit coupling, the gap in r²SCAN+rVV10 of a compound of Pb, Bi or Po can be far wider than the real one, as it is in PbTe and Bi₂Te₃.", "With spin–orbit coupling a gap in r²SCAN+rVV10 is usually too narrow, unless the bands are inverted, so it needn't be nearer the real one than the gap without."], "structure": {"cell": {"a": 6.247, "c": 12.489}, "sites": [["Al", "8d", 0.2591, 0.25, 0.125], ["Bi", "4a", 0, 0, 0], ["Sb", "4b", 0, 0, 0.5]], "relaxed_in": "r²SCAN+rVV10", "starting_structure": "a calculated one from the Alexandria database"}, "values": {"host_band_gap_eV": 1.26, "stable_charges": [2, 1, 0], "transition_levels": [{"charges": "+2/+1", "above_valence_band_eV": 0.46, "below_conduction_band_eV": 0.8}, {"charges": "+1/0", "above_valence_band_eV": 0.78, "below_conduction_band_eV": 0.48}]}, "ground_state": {"method": "r²SCAN+rVV10", "program": "our DFT code", "energy_above_hull_meV_per_atom": 14, "magnetic_order": "none"}, "notes_on_the_results": {"notes": ["VASP then ran HSE06 on five of the defect's structures and on the perfect cell, with the atoms held. Those are the states that were stable in r²SCAN or might become so, and the hybrid hasn't tested any other charge. The valence-band top is the perfect cell's highest level, moved by r²SCAN's step from its k-point to the true top, and the gap of 1.3 eV is HSE06's by our DFT code. These values leave out spin–orbit coupling, which narrows the ground state's gap by 0.39 eV.", "As the Fermi level rises through the gap, the defect's charge goes from +2 to +1, then 0. (+2/+1) lies 0.46 eV above the valence-band top and 0.80 eV below the conduction-band bottom. (+1/0) lies 0.78 eV above the valence-band top and 0.48 eV below the conduction-band bottom. No negative state was found to be stable in the gap (though the crossing (0/−1) lies only 0.06 eV inside the conduction band).", "Counting from the valence-band top, the study from r²SCAN+rVV10's energies, in the same gap, has (+2/+1) at 0.38 eV; (+1/0) at 0.73 eV; (0/−1) at 1.21 eV.", "At a charge of +2, it has 2 Sb at 2.85 Å and 2 Bi at 2.93 Å, where Al had 2 Sb at 2.67 Å and 2 Bi at 2.74 Å. At a charge of +1, with one unpaired electron and 80% of the atoms' spin on two Bi and three Sb, it has 2 Sb at 2.90 Å and 2 Bi at 2.96 Å, where Al had 2 Sb at 2.67 Å and 2 Bi at 2.74 Å. At a charge of 0, it has 2 Sb at 2.84 Å, 1 Bi at 2.92 Å and 3 Al at 3.27 to 3.36 Å, where Al had 2 Sb at 2.67 Å and 2 Bi at 2.74 Å (of which 1 Bi is now 3.90 Å away), and lies 1.6 Å off the site."], "on_the_method": {"known_error": "This sort of defect wasn't checked systematically, but donors' levels deeper than 0.1 eV were 0.3 eV from measured ones on average, and anion vacancies' 0.5 eV."}}, "run_times": {"this_property": ["Our DFT code, r²SCAN single point, 2 runs (8 atoms): 5 s (36 k-points) and 8 s (147 k-points) on 4 vCPUs (AMD EPYC).", "Our DFT code, r²SCAN single point with band energies, 2 runs (8 atoms, 36 k-points): 6 s (bands at 14 k-points) and 10 s (bands at 49 k-points) on 4 vCPUs (AMD EPYC).", "Our DFT code, HSE06 single point with band energies (8 atoms, 75 k-points, bands at 3 k-points): 60 s on 16 vCPUs (AMD EPYC).", "Our DFT code, r²SCAN single point with band energies (8 atoms, 75 k-points, bands at 4 k-points): 6 s on 4 vCPUs (AMD EPYC).", "Our DFT code, r²SCAN DFPT Γ-point phonons, permittivity and Born charges with their ground state (8 atoms, 5×5×5 k-mesh, 9×9×9 k-mesh for the density and further k-points of its own for the field's response): 75 s on 16 vCPUs (AMD EPYC).", "pydefect, finite-size charge corrections, 34 runs: 2 to 3 s each on 4 vCPUs, summing to 79 s.", "Its runs, timed or not, include those on the perfect crystal, and the semilocal search for the defect's structures."]}}